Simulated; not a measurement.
{"film": "amorphous In–Ga–Zn oxide (In:Ga:Zn = 5:1:6)", "defect": "two H in an oxygen vacancy", "method": "Plane-wave PAW DFT in VASP 6.6.1, with the potentials In_d, Ga_d_GW, Zn, O and H, at 450 eV, in a periodic amorphous cell of about 72 metal atoms, made self-consistent at the one k-point (¼, ¼, ¼). Each run begins with a rough one in PBEsol, which in a charged cell gives a BRMIX warning, as it starts from neutral atoms. Every run is a single point at a structure that r²SCAN relaxed in our DFT code, in a cell that a learned potential had quenched. A defect's structure is a minimum from a search about one site. It needn't be the lowest there, nor its charge the stable one. The cell has one defect for about 100 O, and a uniform background cancels any charge. Its O are matched to the perfect film's by the least movement, which also names any vacant site, and a distance from the defect is from the nearest of that site and its H. r²SCAN and LAK are meta-GGAs, and HSE06 is a screened hybrid. A shift is a core electron's binding energy, as XPS sees it, less its element's mean in the perfect cell. An initial-state shift has no hole, and is that of the depth of r²SCAN's 1s level, for the metals too. A shift with the hole comes from the cost in total energy of taking an electron from one atom's O 1s, In 3d, Ga 2p or Zn 2p shell and out of the cell, while the valence electrons relax, without spin, and the atoms and the other core electrons are held. That cost less the 1s level's depth is set against its mean over eight O, or two atoms of that metal, drawn at random from the perfect cell, and the difference is added to the initial-state shift. A defect's cell is aligned with the perfect one on the levels of the half of the atoms that lie furthest from the defect. The atoms described are any hydroxyl's O, the nearest metal to any H on metal and, where electrons are trapped, the nearby metal or pair of metals whose spheres gain most s electrons in r²SCAN. Beside an H, those must also match the metals that hold the electrons in our DFT code. If that leaves no O or no metal, the most changed one is added, which is that within 4 Å whose 1s level the defect moves most, up or down. In, Ga and Zn count as bonded to O within 2.65, 2.35 and 2.5 Å, and to H within 2.45, 2.2 and 2.25, and H to O within 1.3. Sites with no such form, which can be most of them, give no value. Two sites that lead to one form count once, and a quantity is over those that have it in all its methods.", "film's_making": "The film is modelled by 7 cubic, periodic and stoichiometric cells of 162 atoms, with no surface and no hydrogen of their own. A learned potential cooled each from a melt, at 10 K/ps from 1,900 to 700 K, at no pressure. 1 more of this film's cells was dropped for beginning to crystallise. r²SCAN relaxed the cells to zero pressure, though a cube keeps a shear stress of about 1 GPa, and aged them: it put a vacancy (neutral, and +2) or a proton at each O, or a hydride beside each metal atom, relaxed, undid that and relaxed again, and kept any form that was over 0.04 eV lower with no O–O or metal–metal bond. A wider search can still find lower ones. A sputtered or ALD film isn't made so, and its structure may differ.", "known_errors": "An initial-state shift can have the wrong sign beside a defect: in our first 450 or so defects, r²SCAN's hole added 0.4 to 1.0 eV at a hydroxyl, and took 0.3 to 1.0 eV from a metal with trapped electrons, 0.2 ± 0.1 from a hydride's metal and 0.1 ± 0.2 from an O beside a vacancy. Beside a charged defect that was alone, with no free carriers, the shifts would be roughly 0.2 eV higher for each positive charge and lower for each negative one, which can be 100% of them, and that isn't added. The few drawn atoms leave the zero of the shifts with a hole unsure by about 0.04 eV, or 8% of a shift of 0.5 eV. In five defects' cells, a cutoff of 600 eV or four k-points moved r²SCAN's shifts by at most 0.01 eV, or 2% of their mean size. Between gases, such shifts were within about 5% of those of PySCF with all electrons, though each metal had only two or three gases. No larger cell was tried, and no second code has repeated a film.", "lab_check": "Against hydroxyls' measured O 1s shifts in eight crystalline hydroxides and oxyhydroxides, r²SCAN's were 14% (0.16 eV) off on average, mostly too small, which passes our bar of 25%. LAK's and HSE06's were 12% off. In amorphous InGaZnO₄, ZnGa₂O₄ and ZnAl₂O₄, seven separations of O 1s from a metal's line, less the same in that metal's own oxide, were 92% (0.23 eV) off in r²SCAN, which misses that bar, though the sources themselves scatter by 0.1 to 0.3 eV. The shifts of metal–metal bonds in GaSe and InSe had the right sign and were 33% too small, but are too few for a test. No shift at a vacancy or a hydride was checked.", "summary_of": "XPS shifts", "density_g/cm³": 6.14, "cells": 7, "the In 3d shift of the nearest metal to an H on metal at charge 0, with the hole, in eV": {"values": 4, "how_many_of_those_are_of_a_form_that": {"leaves a lasting rearrangement of the film": 3}, "mean": {"r²SCAN": 0.0, "LAK": 0.0, "HSE06": -0.01}, "standard_deviation": {"LAK": 0.14, "HSE06": 0.14}, "least": {"r²SCAN": -0.17, "LAK": -0.17, "HSE06": -0.19}}, "the O 1s shift of a hydroxyl's O at charge +2, with the hole, in eV": {"values": 7, "how_many_of_those_are_of_a_form_that": {"leaves a lasting rearrangement of the film": 1}, "mean": {"r²SCAN": 1.32, "LAK": 1.46, "HSE06": 1.33}, "standard_deviation": {"r²SCAN": 0.3, "LAK": 0.31, "HSE06": 0.32}, "least": {"r²SCAN": 0.9, "LAK": 1.0, "HSE06": 0.88}, "most": {"r²SCAN": 1.71, "LAK": 1.86, "HSE06": 1.75}}, "the O 1s shift of the most changed O within 4 Å at charge 0, with the hole, in eV": {"values": 6, "how_many_of_those_are_of_a_form_that": {"leaves a lasting rearrangement of the film": 3}, "mean": {"r²SCAN": -0.12, "LAK": -0.12}, "standard_deviation": {"r²SCAN": 0.32, "LAK": 0.33, "HSE06": 0.32}, "least": {"r²SCAN": -0.47, "LAK": -0.46, "HSE06": -0.48}, "most": {"r²SCAN": 0.41, "LAK": 0.43, "HSE06": 0.4}}, "the Zn 2p shift of the nearest metal to an H on metal at charge 0, with the hole, in eV": {"values": 6, "how_many_of_those_are_of_a_form_that": {"leaves a lasting rearrangement of the film": 2}, "mean": {"r²SCAN": 0.09, "LAK": 0.09, "HSE06": 0.09}, "standard_deviation": {"r²SCAN": 0.19, "LAK": 0.2, "HSE06": 0.21}, "least": {"r²SCAN": -0.14, "HSE06": -0.16}, "most": {"r²SCAN": 0.37, "LAK": 0.37, "HSE06": 0.39}, "mean_by_the_atom's_neighbours,_or_for_a_hydroxyl's_H_by_its_O's": {"3 O and 1 H (3 values)": {"r²SCAN": 0.26, "LAK": 0.26, "HSE06": 0.27}, "4 O and 1 H (3 values)": {"r²SCAN": -0.07, "LAK": -0.08, "HSE06": -0.09}}}, "the change from the perfect film in the mean initial-state shift of the O other than a hydroxyl's within 4 Å of the defect at charge +2, in eV": {"values": 7, "how_many_of_those_are_of_a_form_that": {"leaves a lasting rearrangement of the film": 1}, "mean": {"r²SCAN": 0.08}, "standard_deviation": {"r²SCAN": 0.1}, "least": {"r²SCAN": -0.06}, "most": {"r²SCAN": 0.21}}, "the change from the perfect film in the mean initial-state shift of the O within 4 Å of the defect at charge 0, in eV": {"values": 6, "how_many_of_those_are_of_a_form_that": {"leaves a lasting rearrangement of the film": 3}, "mean": {"r²SCAN": -0.06}, "standard_deviation": {"r²SCAN": 0.09}, "least": {"r²SCAN": -0.21}, "most": {"r²SCAN": 0.03}}, "the change from the perfect film in the number of the cell's O other than a hydroxyl's with an initial-state shift of over +0.8 eV at charge +2": {"values": 7, "how_many_of_those_are_of_a_form_that": {"leaves a lasting rearrangement of the film": 1}, "mean": {"r²SCAN": 0.57}, "standard_deviation": {"r²SCAN": 0.98}, "least": {"r²SCAN": -1.0}, "most": {"r²SCAN": 2.0}}, "the change from the perfect film in the number of the cell's O with an initial-state shift of over +0.8 eV at charge 0": {"values": 6, "how_many_of_those_are_of_a_form_that": {"leaves a lasting rearrangement of the film": 3}, "mean": {"r²SCAN": 0.0}, "standard_deviation": {"r²SCAN": 0.63}, "least": {"r²SCAN": -1.0}, "most": {"r²SCAN": 1.0}}}